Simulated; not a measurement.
{"fragment": "Co(CO)3", "formula": "CoC3O3", "face": "CoSi(100)", "about": "Part of a network of reactions for the thermal atomic layer deposition of CoSi on itself. The slab was cut from the crystal at rev-vdW-DF2's lattice (a = 4.419 Å), and is 7.5 Å thick, with its lowest 50% of atoms held and Co and Si outermost. In rev-vdW-DF2 it had the lowest surface energy, by only 1 to 3%, of 29 endings of 6 low-index faces that aren't polar, each in its smallest cell, at chemical potentials midway between those of the film's equilibria with its two neighbouring solids. In rev-vdW-DF2's tests of this slab with Cl, CO and an adatom, a finer k-mesh than the energies' moved an energy of adsorption by up to 0.008 eV (0.5%), a wider cell (where the site was the same) by 0.005 eV (0.3%), and more held layers by 0.01 eV (0.7%), where the percentages are of those energies' mean size. The clean slab has no moment in rev-vdW-DF2, but r²SCAN+rVV10 has a magnetic state that is 20 meV an atom lower, which isn't used.", "method": "Plane-wave PAW DFT. rev-vdW-DF2 made the structures and vibrations, from starts that learned potentials proposed, and r²SCAN+rVV10, optB88-vdW and RPBE are single points on those structures. optB88-vdW is close kin to rev-vdW-DF2, so their agreement shows little, and RPBE has no dispersion, so it binds large fragments too weakly. A star marks what is adsorbed. Each fragment is alone in its cell on a clean face, where a film that grows is crowded and rough. Energies are electronic, with no zero-point energy unless they say so. The slab is Co48Si48, with its lowest 48 atoms held, in a cell of 1.17 nm² by 25 Å, with a dipole correction. Its k-mesh is 2×2 shifted for structures and 3×3 for energies, which are extrapolated from a Gaussian smearing of 0.2 eV. Each energy had a search for lower electronic states. rev-vdW-DF2's also tested for a magnet, and the other methods have spin only where it found one. Free molecules and solids were relaxed in rev-vdW-DF2 too, in cells and meshes of their own, and each method has one cutoff for them and the slab. Atoms count as bonded within 1.22 times the sum of their covalent radii plus 0.1 Å, and hollows of different stacking aren't told apart. Wavenumbers are with the slab held still, so by the reduced mass the stretch of a bond to one of its atoms is too low, by up to about half where that atom is much the lighter.", "search": "The learned potential PET-MAD relaxed 112 starts, which were made by docking it at random sites. It then tried 96 changes to the lowest. Another learned potential relaxed 144 more starts. DFT relaxed 6 of the proposed structures.", "known_errors": ["Against 9 binding energies of H, O and small molecules on Ru, Rh and Ir, derived from measurements, the mean absolute error was 0.33 eV (29% of the mean size) in rev-vdW-DF2, 0.49 (43%) in r²SCAN+rVV10, 0.33 (29%) in optB88-vdW and 0.29 (25%) in RPBE. In rev-vdW-DF2, all of them were too strong. RPBE's error is mostly that of NH₃ and two alkanes, which it binds too weakly or not at all. In rev-vdW-DF2, 7 differences between them of over 0.2 eV (0.61 on average) were 25% off, and 100% had the right sign. So rev-vdW-DF2 missed our pass mark (0.2 eV and 25%, with differences under 50% off and 85% right in sign). Trends between faces are barely tested. No measured case had a halogen, a precursor or a large ligand, or was on Mo or a compound.", "In all 26 whole reactions that were checked against tabulated enthalpies (of metal halides, carbonyls and RuO₄), all four methods put the way from the gaseous precursor to the film too far uphill, by a mean 1.6 to 1.9 eV a molecule (47% to 57% of the mean size). Their spread doesn't show this error, and how it's shared among the steps is unknown.", "A random 75 early fragments were searched again, about three times as hard and from another seed. In rev-vdW-DF2 that found a state over 0.1 eV lower (3% of a mean formation energy) in 6 of them, by at most 0.8 eV. The larger ones among them had had about 50 to 65 starts on PET-MAD, where later ones have 112."], "first_starts_that_became_something_else_on_PET-MAD": {"Co(CO)2* + CO*": 77}, "formation_energy_eV": {"reaction": "Co(solid) + 3 CH4(g) + 3 H2O(g) → Co(CO)3* + 9 H2(g)", "rev-vdW-DF2": 3.54, "r²SCAN+rVV10": 4.36, "optB88-vdW": 3.28, "RPBE": 4.62, "range": "1.34 eV, 34% of their mean size (1.08 eV without RPBE)", "signs": "agree"}, "in_rev-vdW-DF2": {"bonded": "Co to 3 Co and 1 Si; C to 1 Co (×2)", "bonds_to_the_slab_Å": {"Co1–Si(s)": [2.12], "Co1–Co(s)": [2.62, 2.64, 2.65], "C2–Co(s)": [1.83], "C4–Co(s)": [1.85]}, "own_bonds_Å": {"Co1–C2": 2.01, "C2–O3": 1.18, "Co1–C4": 2.0, "C4–O5": 1.18, "Co1–C6": 1.75, "C6–O7": 1.15}, "bader_charge_e": -0.68, "bader_charges_e": {"Co1": 0.2, "C2": 0.72, "O3": -1.08, "C4": 0.72, "O5": -1.08, "C6": 0.94, "O7": -1.1}, "work_function_eV": {"clean": 4.79, "with_it": 5.41}, "d_band_centre_of_the_bonded_atoms_when_clean_eV": -1.15, "largest_move_of_a_slab_atom_Å": 0.24, "wavenumbers_cm-1": "47 54 68 71 108 124 174 227 262 270 357 376 413 421 433 463 512 524 1815 1829 2007", "poses_and_their_eV_above_it_on_the_structures_mesh": [["Co to 3 Co and 1 Si; C to 1 Co (×2)", 0.0], ["Co to 2 Co and 1 Si; C to 1 Co", 0.22]], "structure_Å": "Co1 0.00 0.00 1.56; C2 -1.07 1.69 1.76; O3 -0.97 2.42 2.68; C4 1.67 -1.08 1.79; O5 2.40 -0.99 2.71; C6 -0.80 -0.78 2.91; O7 -1.39 -1.36 3.72; Co(s) 0.73 0.76 -0.87; Si(s) -0.89 -0.91 -0.14; Co(s) 1.37 -1.71 0.08; Co(s) -1.67 1.35 0.06"}, "doubts": ["Some of these results are doubtful; see the notes after them."], "notes_on_the_results": {"doubts": ["In DFT 4 of its 6 starts didn't stay whole, and the lowest of those became Co(CO)2* + CO*, so this minimum may be a high and short-lived one, whose energy is no guide to how strongly the face binds it."]}, "run_times": ["a search for a fragment's poses with the learned potential PET-MAD (103 atoms): 1,434 s on 16 vCPUs (AMD EPYC).", "relaxations with a learned potential, and not DFT (103 atoms): 33 s on one shared H100.", "rev-vdW-DF2 relaxation of a slab, 7 runs (96 to 103 atoms): 26 to 521 s each on 16 vCPUs (AMD EPYC).", "rev-vdW-DF2 single point on a slab, with a search for lower electronic states, 3 runs (96 to 103 atoms): 18 to 701 s each on 16 vCPUs (AMD EPYC).", "r²SCAN+rVV10 single point on a slab, with a search for lower electronic states, 2 runs (96 to 103 atoms): 173 to 242 s each on 16 vCPUs (AMD EPYC).", "optB88-vdW single point on a slab, with a search for lower electronic states, 2 runs (96 to 103 atoms): 42 to 91 s each on 16 vCPUs (AMD EPYC).", "RPBE single point on a slab, with a search for lower electronic states, 2 runs (96 to 103 atoms): 36 to 54 s each on 16 vCPUs (AMD EPYC).", "rev-vdW-DF2 force constants of an adsorbate by finite differences in the DFT code, 2 runs (103 atoms): 442 to 603 s each on 16 vCPUs (AMD EPYC)."]}